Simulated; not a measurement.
{"material": "amorphous SiO₂/largely crystalline HfO₂ with an oxide layer of 75% Tb and 25% Sc", "family": "dipole layers between amorphous silica and largely crystalline hafnia", "design": {"dopant": "Sc", "codopant": "Tb", "share": 75}, "added_cations_1e14_per_cm2": {"Sc": 1.81, "Tb": 5.44}, "method": "Learned potentials made this structure. NEP89 quenched the two films, and PET-MAD relaxed them, and then, with every mass set to 25 u, melted the middle of the stack at 5000 K, held it at 3200 K for 4.5 ps, cooled it to 1400 K in 9 ps and then to 100 K, and relaxed it. r²SCAN in our DFT code at 500 eV (PAW, Γ point, dipole correction) then relaxed it for up to 12 steps, towards 0.12 eV/Å. Atoms tagged 0 stayed where the potentials put them, and those tagged 2 moved as one body. The undoped stacks' and crystalline oxides' values were calculated beforehand in our DFT code, with the same PAW files. A threshold shift is the vacuum step of a blank, which is the same stack with a layer of HfO₂, less this stack's. The learned potential is poor for open 4f shells, so it melted Y in place of Tb, and only the DFT relaxation tells the two apart. There Tb is trivalent, with its 4f electrons held in the core, so their levels are left out of the gap.", "check_against_measurements": "This method missed its check: for six elements, differences between mean shifts were 0.32 V off, where 0.25 was allowed and predicting no change gives 0.44. That supports a large change's direction, and not its size. The other quantities are unchecked. Measured with Sc alone, in other stacks: −0.05 V for a whole film of its oxide, with fixed charge taken out (Adachi et al., ECS Transactions 11(4), 157, 2007). No measured shift was compared for Tb.", "limits": "There is no silicon channel, gate metal or fixed charge, and the layer was put at the interface by hand. The potentials have no explicit long-range electrostatics. PET-MAD's energies favour large dipoles more than r²SCAN's do, so it probably exaggerates differences between layers. The slab's free faces can set its gap. The melt's height is fixed by an assumed volume for each oxide, which the added thickness mostly repeats.", "note": "This is one small glass. Its step scatters from glass to glass by 0.6 to 1.2 V, depending on the layer, so only the mean of many is a prediction. A state's shares are as our DFT code divides it among the atoms, and another division would give other shares.", "caution": "Some of these results are doubtful; see the notes after them.", "zero_of_the_shifts": "The blank only adds HfO₂ to HfO₂, which should shift nothing, yet its vacuum step lies 0.26 ± 0.05 V from that of the stack with no layer, for an unknown cause. So the zero of these shifts is unsure by about that much, and those from the blank were mostly more negative than the measured ones. This layer's mean shift is negative from the blank and positive from the stack with no layer, so the calculation doesn't show which way it moves a threshold.", "threshold_shift_of_all_cells_V": {"mean": -0.254, "standard_error": 0.078, "cells": 127, "mean_from_the_stack_with_no_layer": 0.014}, "r2SCAN": {"vacuum_step_hafnia_less_silica_eV": -0.952, "slab_gap_eV": 3.984, "highest_filled_state_shares": {"Si": 0.0, "O": 0.95, "Hf": 0.03, "Tb": 0.01, "Sc": 0.0}, "lowest_empty_state_shares": {"Si": 0.02, "O": 0.23, "Hf": 0.0, "Tb": 0.02, "Sc": 0.73}, "threshold_shift_V": -1.45, "largest_force_left_eV_per_angstrom": 0.19, "dopants": {"Sc": {"effective_coordination_number": 4.52, "oxygen_bond_angstrom": 2.072, "share_of_its_oxygens_on_Si": 0.82, "share_of_its_oxygens_on_Hf": 0.18}, "Tb": {"effective_coordination_number": 5.23, "oxygen_bond_angstrom": 2.269, "share_of_its_oxygens_on_Si": 0.38, "share_of_its_oxygens_on_Hf": 0.73}}, "Si_O_Si_bridges": 41, "oxygens_on_one_Si": 14, "O_O_bonds": 0}, "structure_from_the_learned_potentials": {"cell_angstrom": [10.5, 10.5, 29.0], "elements": "Si O O O O O Si Si Si O O Si O O O O Si O Si O O Si Si O O O Si O O Si O O Si Si O Si O Si O O Si Si Si O O O O O Si O O O O O O O O O Si O O O Si O Si O Si O O O Si O Hf Hf Hf O O O O O O O O O O O O Hf Hf Hf O O Hf Hf Hf O Hf Hf O Hf Hf O O O O O Hf O O O Hf Hf O Hf O O O Hf O Hf O O O O O O O O Hf O O O O O O Hf Hf Hf O Hf O O O O O O Tb O O Tb O O Tb Tb Tb O Sc O O O O Tb Sc O", "tags": "11100010111010010101100000010100011110001100100101010010101101101001010122221122211221111112112221212121112211112111221221111222221221212221112211111111111111111111", "positions_angstrom": [[1.414, 4.677, 10.803], [1.988, 4.327, 9.308], [5.93, 8.918, 9.961], [1.648, 9.165, 5.562], [3.771, 7.743, 5.184], [7.476, 1.032, 5.825], [2.464, 3.364, 15.957], [8.667, 5.42, 8.238], [10.139, 4.612, 15.607], [2.79, 0.466, 13.122], [5.36, 3.708, 11.047], [5.131, 8.196, 5.971], [0.797, 10.144, 14.659], [7.151, 5.95, 8.118], [3.136, 3.356, 7.128], [9.628, 8.263, 10.26], [9.757, 3.975, 6.216], [4.52, 8.517, 12.177], [4.71, 3.02, 7.1], [6.031, 9.74, 19.582], [5.79, 1.062, 10.36], [0.182, 9.459, 6.178], [2.316, 7.725, 5.881], [6.136, 0.165, 7.848], [9.752, 8.157, 5.841], [8.655, 4.036, 7.405], [6.038, 0.501, 6.288], [2.468, 4.802, 12.059], [9.465, 2.635, 5.411], [3.03, 5.342, 13.491], [4.958, 1.707, 6.162], [1.26, 6.576, 5.461], [10.224, 6.617, 6.026], [4.979, 7.897, 10.813], [4.68, 5.397, 13.164], [4.85, 2.396, 10.2], [9.592, 9.864, 19.8], [5.891, 5.716, 7.13], [1.317, 1.88, 8.429], [0.708, 3.971, 6.933], [6.435, 10.37, 9.446], [5.736, 5.059, 11.858], [0.189, 0.71, 8.588], [9.818, 6.382, 7.597], [9.173, 10.072, 12.265], [0.458, 9.828, 7.754], [9.933, 0.17, 5.462], [0.948, 3.852, 16.086], [9.016, 1.282, 6.179], [10.023, 4.775, 14.002], [6.062, 6.858, 5.956], [0.06, 0.338, 10.182], [9.345, 1.273, 7.799], [4.539, 5.926, 8.021], [3.664, 7.613, 9.86], [2.402, 7.455, 7.491], [8.966, 5.514, 9.834], [9.585, 5.311, 5.288], [1.711, 0.918, 14.234], [3.335, 2.067, 10.648], [4.741, 8.423, 7.542], [0.685, 1.832, 13.358], [9.743, 6.7, 10.713], [5.104, 2.772, 8.644], [9.266, 9.8, 10.702], [5.697, 9.625, 5.465], [1.774, 3.389, 7.998], [0.774, 6.165, 10.687], [5.662, 4.224, 6.53], [5.715, 6.418, 10.976], [3.788, 7.325, 8.298], [8.04, 10.325, 9.786], [4.298, 4.503, 23.376], [7.798, 9.756, 23.394], [6.048, 1.839, 22.279], [7.798, 0.724, 22.002], [2.495, 7.292, 20.214], [3.056, 4.178, 14.661], [6.05, 8.461, 23.763], [4.299, 3.25, 21.791], [7.802, 8.505, 21.809], [7.833, 1.984, 17.895], [2.632, 9.73, 19.261], [6.046, 5.651, 23.808], [6.045, 0.405, 23.815], [0.922, 1.649, 18.149], [5.96, 2.168, 20.093], [0.776, 8.601, 19.592], [4.381, 8.705, 19.737], [5.969, 6.03, 18.548], [4.554, 4.742, 19.292], [4.298, 0.723, 21.994], [9.252, 0.209, 14.236], [0.824, 2.93, 19.652], [4.297, 9.758, 23.391], [0.798, 0.724, 21.995], [0.798, 4.505, 23.381], [7.685, 2.961, 19.619], [4.3, 8.503, 21.807], [6.016, 5.454, 14.922], [7.796, 4.503, 23.379], [8.894, 3.983, 16.384], [2.548, 0.407, 23.812], [8.525, 2.162, 13.845], [6.334, 3.491, 15.188], [2.609, 2.225, 20.166], [2.55, 7.093, 22.288], [9.544, 3.211, 23.754], [7.587, 7.282, 17.995], [9.576, 1.114, 16.078], [4.243, 2.754, 19.192], [7.78, 8.748, 19.55], [9.551, 8.464, 23.764], [9.504, 0.605, 18.04], [9.569, 7.293, 20.043], [3.115, 3.686, 17.399], [7.798, 5.979, 21.996], [9.547, 1.842, 22.283], [2.821, 9.377, 16.136], [9.549, 7.094, 22.289], [2.55, 5.652, 23.809], [4.362, 7.382, 18.26], [7.369, 0.192, 15.114], [0.539, 9.705, 17.674], [0.706, 4.719, 18.981], [2.549, 3.212, 23.747], [0.793, 3.251, 21.797], [9.549, 0.407, 23.816], [2.548, 1.84, 22.277], [7.797, 3.252, 21.794], [0.963, 7.253, 18.05], [9.548, 5.652, 23.809], [0.8, 5.976, 21.995], [8.103, 9.712, 17.741], [0.798, 8.502, 21.807], [7.723, 2.262, 15.772], [0.798, 9.758, 23.39], [6.049, 7.094, 22.287], [6.047, 3.209, 23.748], [2.454, 0.296, 17.511], [5.439, 7.716, 15.011], [7.687, 6.435, 15.095], [4.299, 5.976, 21.99], [2.548, 8.464, 23.761], [6.094, 7.274, 20.214], [2.376, 1.722, 15.574], [3.8, 8.657, 14.131], [7.644, 4.8, 19.034], [2.506, 6.76, 14.06], [9.022, 3.707, 12.49], [9.266, 8.644, 14.919], [7.073, 4.788, 12.698], [2.695, 5.884, 18.522], [9.476, 5.984, 18.251], [7.222, 8.593, 15.991], [4.119, 1.25, 17.926], [9.256, 6.782, 14.098], [9.147, 6.545, 12.174], [5.441, 5.495, 16.749], [0.446, 3.418, 11.194], [9.502, 2.123, 20.038], [0.833, 8.332, 16.052], [1.71, 1.581, 11.585], [10.261, 6.218, 16.007]]}, "structure_after_r2SCAN": {"cell_angstrom": [10.5, 10.5, 29.0], "elements": "Si O O O O O Si Si Si O O Si O O O O Si O Si O O Si Si O O O Si O O Si O O Si Si O Si O Si O O Si Si Si O O O O O Si O O O O O O O O O Si O O O Si O Si O Si O O O Si O Hf Hf Hf O O O O O O O O O O O O Hf Hf Hf O O Hf Hf Hf O Hf Hf O Hf Hf O O O O O Hf O O O Hf Hf O Hf O O O Hf O Hf O O O O O O O O Hf O O O O O O Hf Hf Hf O Hf O O O O O O Tb O O Tb O O Tb Tb Tb O Sc O O O O Tb Sc O", "tags": "11100010111010010101100000010100011110001100100101010010101101101001010122221122211221111112112221212121112211112111221221111222221221212221112211111111111111111111", "positions_angstrom": [[1.246, 4.485, 10.763], [1.953, 4.326, 9.299], [5.942, 8.876, 9.968], [1.648, 9.165, 5.562], [3.771, 7.743, 5.184], [7.476, 1.032, 5.825], [2.238, 2.961, 15.738], [8.667, 5.42, 8.238], [9.892, 4.245, 15.303], [2.408, 0.187, 12.904], [5.588, 3.588, 11.019], [5.131, 8.196, 5.971], [0.347, 9.869, 14.352], [7.151, 5.95, 8.118], [3.136, 3.356, 7.128], [9.814, 8.185, 10.102], [9.757, 3.975, 6.216], [4.554, 8.425, 12.204], [4.71, 3.02, 7.1], [5.59, 9.284, 19.467], [5.982, 1.039, 10.33], [0.182, 9.459, 6.178], [2.316, 7.725, 5.881], [6.136, 0.165, 7.848], [9.752, 8.157, 5.841], [8.655, 4.036, 7.405], [6.038, 0.501, 6.288], [2.304, 4.269, 12.001], [9.465, 2.635, 5.411], [2.924, 4.904, 13.355], [4.958, 1.707, 6.162], [1.26, 6.576, 5.461], [10.224, 6.617, 6.026], [5.001, 7.844, 10.822], [4.563, 5.078, 12.995], [4.959, 2.316, 10.187], [9.183, 9.396, 19.637], [5.891, 5.716, 7.13], [1.317, 1.88, 8.429], [0.708, 3.971, 6.933], [6.493, 10.29, 9.404], [5.789, 4.976, 11.828], [0.189, 0.71, 8.588], [9.818, 6.382, 7.597], [8.966, 9.91, 12.086], [0.458, 9.828, 7.754], [9.933, 0.17, 5.462], [0.825, 3.705, 15.707], [9.016, 1.282, 6.179], [9.662, 4.389, 13.704], [6.062, 6.858, 5.956], [0.052, 0.293, 10.164], [9.345, 1.273, 7.799], [4.539, 5.926, 8.021], [3.678, 7.594, 9.866], [2.402, 7.455, 7.491], [8.969, 5.502, 9.83], [9.585, 5.311, 5.288], [1.283, 0.641, 13.988], [3.463, 1.946, 10.64], [4.741, 8.423, 7.542], [0.501, 1.779, 13.116], [9.734, 6.675, 10.737], [5.104, 2.772, 8.644], [9.294, 9.657, 10.564], [5.697, 9.625, 5.465], [1.774, 3.389, 7.998], [0.714, 6.003, 10.887], [5.662, 4.224, 6.53], [5.713, 6.348, 10.975], [3.788, 7.325, 8.298], [8.111, 10.149, 9.574], [3.844, 4.015, 23.171], [7.344, 9.268, 23.189], [5.594, 1.351, 22.074], [7.344, 0.236, 21.797], [2.035, 6.8, 19.982], [3.063, 3.751, 14.534], [5.596, 7.973, 23.558], [3.845, 2.762, 21.586], [7.348, 8.017, 21.604], [7.457, 1.595, 17.698], [2.16, 9.274, 19.065], [5.592, 5.162, 23.604], [5.591, -0.084, 23.61], [0.481, 1.227, 17.939], [5.534, 1.712, 19.881], [0.334, 8.093, 19.374], [3.924, 8.283, 19.556], [5.517, 5.586, 18.414], [4.112, 4.303, 19.16], [3.844, 0.235, 21.789], [8.733, -0.322, 14.108], [0.374, 2.505, 19.447], [3.844, 9.269, 23.186], [0.344, 0.236, 21.79], [0.344, 4.016, 23.176], [7.246, 2.528, 19.432], [3.846, 8.015, 21.602], [5.565, 5.075, 14.963], [7.342, 4.015, 23.174], [8.746, 3.501, 16.137], [2.094, -0.081, 23.607], [8.22, 1.693, 13.708], [6.048, 3.138, 15.072], [2.148, 1.774, 19.966], [2.096, 6.605, 22.083], [9.09, 2.723, 23.549], [7.127, 6.872, 17.875], [9.16, 0.593, 15.917], [3.8, 2.305, 19.024], [7.346, 8.29, 19.411], [9.097, 7.975, 23.56], [9.08, 0.156, 17.906], [9.132, 6.804, 19.813], [2.752, 3.178, 17.245], [7.345, 5.49, 21.791], [9.093, 1.354, 22.078], [2.354, 8.99, 15.914], [9.096, 6.606, 22.084], [2.096, 5.164, 23.604], [3.951, 6.993, 18.069], [6.886, -0.186, 14.993], [0.08, 9.251, 17.472], [0.275, 4.272, 18.737], [2.095, 2.724, 23.542], [0.339, 2.763, 21.592], [9.095, -0.082, 23.611], [2.094, 1.352, 22.072], [7.344, 2.763, 21.589], [0.515, 6.806, 17.773], [9.094, 5.164, 23.604], [0.346, 5.488, 21.79], [7.615, 9.333, 17.649], [0.344, 8.014, 21.602], [7.401, 1.855, 15.618], [0.344, 9.27, 23.185], [5.595, 6.606, 22.082], [5.593, 2.721, 23.543], [1.995, -0.125, 17.339], [5.029, 7.258, 14.923], [7.244, 5.952, 15.338], [3.845, 5.488, 21.785], [2.094, 7.976, 23.556], [5.623, 6.805, 20.039], [1.986, 1.349, 15.364], [3.456, 8.272, 14.008], [7.192, 4.334, 18.754], [2.349, 6.306, 13.87], [8.877, 3.057, 12.276], [8.723, 8.184, 14.746], [7.136, 4.804, 12.703], [2.296, 5.447, 18.202], [9.025, 5.523, 17.92], [6.763, 8.192, 15.939], [3.682, 0.756, 17.781], [8.55, 6.211, 13.884], [9.017, 6.838, 12.128], [4.757, 5.02, 16.678], [0.244, 3.221, 10.923], [9.06, 1.667, 19.83], [0.35, 7.946, 15.776], [1.728, 1.502, 11.467], [9.861, 5.847, 15.671]]}, "notes_on_the_results": {"known_limit": "Where our DFT code holds a lanthanide's 4f shell in the core, it uses pslibrary's PAW files with an added f projector. That projector was set by agreement with VASP, so a repeat in VASP isn't wholly independent. "}, "run_times": ["melt and quench of 2 cells with the learned potential PET-MAD, 64 runs (164 atoms): 1,965 to 4,419 s each on 4 vCPUs (AMD EPYC, Intel Xeon).", "r²SCAN relaxation in our DFT code, 128 runs (164 atoms): 109 to 863 s each on 16 vCPUs (AMD EPYC, Intel Xeon).", "HSE06 single point in our DFT code, 4 runs (164 atoms): 542 to 845 s each on 16 vCPUs (AMD EPYC, Intel Xeon)."]}